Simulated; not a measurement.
{"step": "SiN(CH3)2* + H* → HN(CH3)2* + Si*", "face": "CoSi(100)", "about": "Part of a network of reactions for the thermal atomic layer deposition of CoSi on itself. The slab was cut from the crystal at rev-vdW-DF2's lattice (a = 4.419 Å), and is 7.5 Å thick, with its lowest 50% of atoms held and Co and Si outermost. In rev-vdW-DF2 it had the lowest surface energy, by only 1 to 3%, of 29 endings of 6 low-index faces that aren't polar, each in its smallest cell, at chemical potentials midway between those of the film's equilibria with its two neighbouring solids. In rev-vdW-DF2's tests of this slab with Cl, CO and an adatom, a finer k-mesh than the energies' moved an energy of adsorption by up to 0.008 eV (0.5%), a wider cell (where the site was the same) by 0.005 eV (0.3%), and more held layers by 0.01 eV (0.7%), where the percentages are of those energies' mean size. The clean slab has no moment in rev-vdW-DF2, but r²SCAN+rVV10 has a magnetic state that is 20 meV an atom lower, which isn't used.", "method": "Plane-wave PAW DFT in our DFT code. rev-vdW-DF2 made the structures and vibrations, from starts that learned potentials proposed, and r²SCAN+rVV10, optB88-vdW and RPBE are single points on those structures. optB88-vdW is close kin to rev-vdW-DF2, so their agreement shows little, and RPBE has no dispersion, so it binds large fragments too weakly. A star marks what is adsorbed. Each fragment is alone in its cell on a clean face, where a film that grows is crowded and rough. Energies are electronic, with no zero-point energy unless they say so. The slab is Co48Si48, with its lowest 48 atoms held, in a cell of 1.17 nm² by 25 Å, with a dipole correction. Its k-mesh is 2×2 shifted for structures and 3×3 for energies, which are extrapolated from a Gaussian smearing of 0.2 eV. Each energy had a search for lower electronic states. rev-vdW-DF2's also tested for a magnet, and the other methods have spin only where it found one. Wavenumbers are with the slab held still, so by the reduced mass the stretch of a bond to one of its atoms is too low, by up to about half where that atom is much the lighter. Reactants and products are each at their lowest found, and apart, from runs that aren't among those timed here. Atoms count as bonded within 1.22 times the sum of their covalent radii plus 0.1 Å, and hollows of different stacking aren't told apart.", "search": "The learned potential PET-MAD began 18 scans and 40 guesses with the bonds half made, and refined the lowest, which it also tried at 24 other places. Another learned potential climbed from 32 copies of the lowest tops. DFT tried 2 of the lowest paths, and a lower one may exist. Moves between sites and conformers are taken to be faster than the step. One calculator jumped between all these structures, which is the likely cause of any warning on its trajectory's energy.", "known_errors": ["Against 15 barriers of small molecules on Ru, Rh, Ir and NiAl, derived from measurements (three are those of functionals that match molecular beams, one of them RPBE), the mean absolute error was 0.41 eV (46% of the mean size) in rev-vdW-DF2, 0.50 (55%) in r²SCAN+rVV10, 0.35 (39%) in optB88-vdW and 0.16 (18%) in RPBE. On average rev-vdW-DF2 put the 7 from the gas 0.56 eV (77%) too low, the 5 splittings on the surface 0.29 eV (31%) too low and the 3 recombinations 0.28 eV (22%) too high. In rev-vdW-DF2, 29 differences between them of over 0.2 eV (0.87 on average) were 58% off, and 86% had the right sign. So rev-vdW-DF2 missed our pass mark (0.2 eV and 25%, with differences under 50% off and 85% right in sign). RPBE met it. Trends between faces are barely tested. No measured case had a halogen, a precursor or a large ligand, or was on Mo or a silicide.", "A random 162 steps were searched again on PET-MAD alone, about three times as hard and from another seed. In rev-vdW-DF2 its top was over 0.1 eV lower (about 14% of a typical barrier) in 24, and that much higher in 11. Only 10 of the lower ones were converged saddles that lead to the products, and those were at most 0.5 eV lower.", "As a test of the program alone, VASP made r²SCAN+rVV10 single points on the same structures for 1099 steps of smaller fragments without spin. Its barriers differed from our DFT code's by a mean 0.004 eV (0.6% of their mean size), and by at most 0.03."], "outcome": "The top is a saddle that was converged on DFT's forces, with a negative curvature along its mode. DFT relaxations from its two sides gave the structures before and after it. Those could stop at 0.05 eV/Å, so either may be a shelf and no true minimum. It's the highest point of a path of several stages, not all of which DFT followed.", "top_above_the_reactants_eV": {"rev-vdW-DF2": 0.75, "r²SCAN+rVV10": 0.84, "optB88-vdW": 0.78, "RPBE": 0.63, "range": "0.21 eV, 28% of their mean size (0.09 eV without RPBE)"}, "reaction_energy_eV": {"rev-vdW-DF2": -0.33, "r²SCAN+rVV10": -0.38, "optB88-vdW": -0.34, "RPBE": -0.5, "range": "0.17 eV, 44% of their mean size (0.05 eV without RPBE)", "signs": "agree"}, "rates": {"about": "By transition-state theory, at kT/h over the highest in free energy of the top and the two sides, with no tunnelling, diffusion or count of equivalent paths. Where two fragments meet, a constant is per site, and is to be multiplied by both coverages. The adsorbate's atoms vibrate harmonically on a rigid slab, with imaginary modes and those under 50 cm⁻¹ raised to that, which understates the entropy of what is loosely bound.", "°C": [200, 300, 400], "forward": {"rev-vdW-DF2_zero_point_change_to_the_top_eV": -0.07, "rev-vdW-DF2_prefactor_over_the_top_at_300_°C_per_s": "3.5e+13", "log10_rate_constant_per_s": {"rev-vdW-DF2": [6.2, 7.5, 8.5], "r²SCAN+rVV10": [5.2, 6.7, 7.8], "optB88-vdW": [5.9, 7.3, 8.3], "RPBE": [7.5, 8.6, 9.4], "range": [2.3, 1.9, 1.6], "range_without_RPBE": [1.0, 0.8, 0.7]}}, "backward": {"rev-vdW-DF2_zero_point_change_to_the_top_eV": -0.24, "rev-vdW-DF2_prefactor_over_the_top_at_300_°C_per_s": "4.7e+12", "log10_rate_constant_per_s": {"rev-vdW-DF2": [3.6, 5.3, 6.4], "r²SCAN+rVV10": [2.1, 4.0, 5.4], "optB88-vdW": [3.3, 5.0, 6.2], "RPBE": [3.1, 4.8, 6.1], "range": [1.5, 1.3, 1.0], "range_without_RPBE": [1.5, 1.3, 1.0]}}}, "in_rev-vdW-DF2": {"apart": {"SiN(CH3)2*": "N to 1 Co; Si to 2 Co and 2 Si", "H*": "H to 1 Co and 1 Si", "HN(CH3)2*": "N to 1 Co", "Si*": "Si to 3 Co and 2 Si"}, "along_the_path": {"before": {"eV_against_the_top_on_the_structures_mesh": -0.72, "parting_N5–Si10_Å": 1.7, "forming_N5–H11_Å": 3.19, "bonded": "Si to 2 Co and 2 Si; H to 1 Co"}, "top": {"eV_against_the_top_on_the_structures_mesh": 0.0, "parting_N5–Si10_Å": 1.85, "forming_N5–H11_Å": 1.52, "bonded": "Si to 2 Co and 3 Si; H to 1 Co"}, "after": {"eV_against_the_top_on_the_structures_mesh": -0.56, "parting_N5–Si10_Å": 2.08, "forming_N5–H11_Å": 1.04, "bonded": "Si to 2 Co and 3 Si"}}, "at_the_top": {"bonds_to_the_slab_Å": {"Si10–Co(s)": [2.32, 2.38], "Si10–Si(s)": [2.47, 2.67, 2.86], "H11–Co(s)": [1.66]}, "own_bonds_Å": {"C1–N5": 1.47, "N5–C6": 1.47, "N5–Si10": 1.85}, "bader_charge_e": 0.24, "bader_charges_e": {"C1": 0.31, "N5": -1.26, "C6": 0.31, "Si10": 0.72}, "work_function_eV": {"clean": 4.79, "with_it": 4.17}, "d_band_centre_of_the_bonded_atoms_when_clean_eV": -1.15, "largest_move_of_a_slab_atom_Å": 0.19, "wavenumbers_cm-1": "877i 82 97 105 143 175 190 194 207 314 355 435 606 726 893 927 1026 1067 1126 1131 1211 1383 1410 1418 1428 1435 1449 2908 2915 2975 2979 2993 3008", "structure_Å": "C1 0.00 0.00 3.39; H2 -0.16 0.69 4.23; H3 -0.95 -0.13 2.86; H4 0.33 -0.97 3.78; N5 1.01 0.52 2.46; C6 2.33 0.65 3.10; H7 3.08 0.93 2.35; H8 2.62 -0.32 3.53; H9 2.32 1.41 3.90; Si10 0.46 1.84 1.29; H11 1.14 -0.56 1.40; Co(s) 0.89 1.10 -0.94; Si(s) -0.17 3.45 -0.75; Si(s) -0.65 -0.44 -0.03; Si(s) 2.44 2.75 0.13; Co(s) -1.48 1.74 0.02; Co(s) 1.46 -1.37 -0.01"}}, "run_times": ["a search for a fragment's poses with the learned potential PET-MAD (106 atoms): 865 s on 16 vCPUs (AMD EPYC).", "a search for a step's saddles with the learned potential PET-MAD (107 atoms): 3,872 s on 16 vCPUs (AMD EPYC).", "rev-vdW-DF2 search for a saddle and its ends in our DFT code, with the learned potential PET-MAD choosing the steps, 2 runs (107 atoms): 939 to 956 s each on 16 vCPUs (AMD EPYC).", "rev-vdW-DF2 relaxation of a slab in our DFT code (96 atoms): 26 s on 16 vCPUs (AMD EPYC).", "rev-vdW-DF2 single point on a slab in our DFT code, with a search for lower electronic states, 3 runs (96 to 107 atoms): 18 to 942 s each on 16 vCPUs (AMD EPYC).", "r²SCAN+rVV10 single point on a slab in our DFT code, with a search for lower electronic states, 2 runs (96 to 107 atoms): 173 to 256 s each on 16 vCPUs (AMD EPYC).", "optB88-vdW single point on a slab in our DFT code, with a search for lower electronic states, 2 runs (96 to 107 atoms): 42 to 69 s each on 16 vCPUs (AMD EPYC).", "RPBE single point on a slab in our DFT code, with a search for lower electronic states, 2 runs (96 to 107 atoms): 36 to 65 s each on 16 vCPUs (AMD EPYC).", "searches for saddles and their ends with a learned potential, and not DFT (107 atoms): 23 s on one shared H100.", "rev-vdW-DF2 force constants of an adsorbate by finite differences in our DFT code, 2 runs (107 atoms): 655 to 738 s each on 16 vCPUs (AMD EPYC)."]}